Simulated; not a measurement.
{"formula": "SrAlNbO5", "space_group": "C2/c", "property": "lattice thermal conductivity", "of": {"temperature_K": 300}, "method": {"name": "harmonic phonons by finite displacements in r²SCAN", "program": "Our DFT code for the forces and phonopy 4.13 for the interpolation, with our own scripts for the force constants and sums", "known_error": "In our tests of r²SCAN, 11 of 136 crystals with a measured structure had an imaginary mode, and in 7 crystals whose lowest mode was at 20i to 73i cm⁻¹, VASP's lay within 9 cm⁻¹ of it."}, "notes": ["Wavevectors q are in the reciprocal axes of the conventional cell. After ≡ comes the shortest equivalent one.", "The remaining notes are on the crystal's structure and ground state.", "In a wide-gap oxide of Ti, V, Nb, Ta, Mo or W, the gap in r²SCAN is typically 0 to 15% below the measured edge of absorption, by our tests."], "values": {"conductivity_W_per_m_K": null}, "structure": {"cell": {"a": 6.871, "b": 9.131, "c": 7.438, "beta": 114.37}, "sites": [["Sr", "4e", 0, 0.3313, 0.25], ["Al", "4e", 0, 0.6863, 0.25], ["Nb", "4a", 0, 0, 0], ["O", "4e", 0, 0.0639, 0.25], ["O", "8f", 0.0941, 0.2031, 0.6068], ["O", "8f", 0.1978, 0.4355, 0.9063]], "relaxed_in": "r²SCAN", "starting_structure": "a calculated one from the Alexandria database"}, "ground_state": {"method": "r²SCAN", "program": "our DFT code", "energy_above_hull_meV_per_atom": 21, "magnetic_order": "none"}, "notes_on_the_results": {"notes": ["No conductivity was calculated, since the Boltzmann equation needs every phonon to be real.", "There are imaginary modes at 1 of the 6 wavevectors that were calculated. The lowest calculated mode is 10i cm⁻¹ at the zone-boundary point q = (1, 0, 0) ≡ (0, 1, 0). It has 65% of its kinetic energy on Nb and 33% on Sr, and moves the atoms mostly along c. Nb moves furthest. So the crystal would probably distort at 0 K, unless zero-point motion prevents it. Heat can make such a structure stable, which harmonic phonons can't show."]}, "run_times": {"this_property": ["Our DFT code, r²SCAN single point, 31 runs (16 atoms, 4×4×4 k-mesh): 15 to 22 s each on 4 vCPUs (AMD EPYC), summing to 9.8 min.", "Our DFT code, r²SCAN single point, 91 runs (32 atoms, 32 k-points): 7 to 37 s each on 16 vCPUs, summing to 22 min.", "Our DFT code, r²SCAN DFPT permittivity and Born charges with their ground state (16 atoms, 45 k-points, further k-points of its own for the field's response): 17 s on 16 vCPUs (AMD EPYC).", "phonopy, phonon spectrum and thermal properties from given force constants (16 atoms): 11 s on 4 vCPUs (Intel Xeon).", "phonopy, phonon density of states from given force constants (16 atoms): 4 s on 4 vCPUs (Intel Xeon).", "Together these used 6.5 vCPU-hours."]}}